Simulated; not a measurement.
{"property": "XPS core-level shifts at a defect", "host": "monoclinic HfO₂", "formula": "HfO2", "space_group": "P2_1/c", "defect": "Sn on a site of Hf next to Sn on a site of Hf", "symbol": "Sn_Hf–Sn_Hf(-2)", "charge": -2, "series": ["Core-level shifts of Sn in monoclinic HfO₂", "Core-level shifts of the host's atoms around a guest on a site of Hf next to Sn on a site of Hf in monoclinic HfO₂"], "method": "Every value is calculated by DFT, and not measured, in the plane-wave PAW program VASP 6.6.1. The cell has 144 sites, on a lattice from r²SCAN in our DFT code, with one mean-value k-point, a cutoff of 410 eV and the PAW files Hf_sv_GW, O and Sn_d. The start is the lowest state of this charge in an earlier search of many sites, shapes and spins, in r²SCAN and HSE06. Its relaxation is in the meta-GGA r²SCAN, as a closed shell. That state's bonds, charges and core levels are used to choose at most three atoms, within 5.5 Å of the defect. On that structure, r²SCAN, the screened hybrid HSE06 and the GGA PBEsol give each one's binding energy as the difference of two total energies (ΔSCF), without and with a whole core hole. Its electron leaves the cell, the valence electrons relax, and the atoms and the other core electrons are held. The hole has no spin, and there is no spin–orbit coupling. Such an energy holds a constant of the PAW file, so only its shift is given, from a reference in the same supercell. Our own code aligns each cell with the perfect one by its far atoms' core levels, and takes out the potential of a charged defect's images, as Kumagai and Oba's point charges (Phys. Rev. B 89, 195205) in the crystal's calculated static permittivity. Bader charges are from critic2, with the smooth valence density summed in the whole density's basins, so they can differ from all-electron ones. The warm-ups start from neutral atoms' density, which in a charged cell draws a harmless warning from VASP's mixer (BRMIX).", "definitions": "A positive shift is to a higher binding energy. It's that between two peaks of one sample, with one Fermi level, in the limit of few defects. A defect that moves the Fermi level also moves all the peaks together, which isn't counted. A charged defect's own potential is counted, with no screening by free carriers or by a nearby defect of the other sign. The initial-state part is from the Kohn–Sham core level in the ground state, and the screening part is the rest, which is negative where the electrons screen the hole better than at the reference. The final state is the one that an SCF with a closed shell reached, and there are no satellites, widths or intensities. Few atoms lie beside a dilute defect, so a shift doesn't show that its peak could be seen. A small v is a vacancy.", "lab_check": "This method missed its lab check, whose mark was a mean miss of 25%. On 36 shifts of a host's atom with one or two known bonds changed, r²SCAN's mean miss was 0.63 eV, or 56% of the measured shifts' mean size (59% in HSE06 and 52% in PBEsol). Of the 34 that were measured at 0.3 eV or more, it gave 33 the right sign and 1 almost no shift, but it gave the smaller shift of Si–H in silicon the wrong sign. All are lines of O, C, Si, Ge or As, so no metal's line was checked, and none was measured at a lone defect in a bulk crystal. They are of the same bond at a surface, at an interface or in a film, where its strain, screening and charge differ. Our shift was too large in 13 of the 14 where our defect was charged (mostly O–H), and too small in 15 of the 22 where it was neutral. On 6 shifts between two forms of a guest, mostly in heavily doped or implanted samples, r²SCAN's mean miss was 2.55 eV (89%), with every sign right. Most of that miss is from two shifts in SiO₂ between forms of opposite charge, which it made about 2.5 times too large.", "known_error": "In our tests in r²SCAN, a cell about twice as large moved 35 shifts at 16 charged defects by a mean 0.02 eV (1.5% of their mean size) and at most 0.08, and 12 shifts at 6 neutral ones by a mean 0.04 eV (6%) and at most 0.15, at a deep defect in silicon. A cutoff of 600 eV with harder PAW files for the light elements moved 20 shifts by a mean 0.01 eV (0.7%). Like atoms' core levels in the perfect cells differ by up to 0.04 eV, and mostly by under 0.01, so a shift of under 0.1 eV means little. Searching 61 defects again, with three times the random moves, found a lower state at 7 of their 183 stable charges (4%).", "lines": [{"line": "Sn 3d", "atom": "Sn1", "which": "the defect's own Sn", "neighbours_in_r²SCAN": "7 O at 2.16 to 2.63 Å", "Bader_charge_in_r²SCAN_e": 1.54, "against": "the line of Sn_Hf(0) in the same crystal", "shift_eV": {"r²SCAN": -2.31, "HSE06": -2.39, "PBEsol": -2.1}, "agreement_between_methods": "The three methods agree on the sign. They span 0.29 eV, or 13% of their mean size.", "parts_in_r²SCAN_eV": {"initial_state": -2.14, "screening": -0.17}, "alignment_and_images_included_in_r²SCAN_eV": -0.31, "reference_sites_in_r²SCAN": [{"neighbours": "7 O at 2.04 to 2.39 Å", "Bader_charge_e": 2.56}]}, {"line": "Sn 3d", "atom": "Sn2", "which": "the defect's own Sn", "neighbours_in_r²SCAN": "6 O at 1.98 to 2.14 Å", "Bader_charge_in_r²SCAN_e": 2.54, "against": "the line of Sn_Hf(0) in the same crystal", "shift_eV": {"r²SCAN": -0.66, "HSE06": -0.6, "PBEsol": -0.65}, "agreement_between_methods": "The three methods agree on the sign. They span 0.06 eV, or 9% of their mean size.", "parts_in_r²SCAN_eV": {"initial_state": -0.47, "screening": -0.19}, "alignment_and_images_included_in_r²SCAN_eV": -0.31, "reference_sites_in_r²SCAN": [{"neighbours": "7 O at 2.04 to 2.39 Å", "Bader_charge_e": 2.56}]}, {"line": "O 1s", "atom": "O3", "which": "the O whose bonds the defect changes most, or one of several such, which is on or near a site of its own, 2.0 Å from the nearest part of the defect", "neighbours_in_r²SCAN": "2 Sn at 1.98 to 2.17 Å and 1 Hf at 2.06 Å", "Bader_charge_in_r²SCAN_e": -1.3, "against": "the line of O on the same kind of site in the perfect crystal", "shift_eV": {"r²SCAN": -0.59, "HSE06": -0.61, "PBEsol": -0.58}, "shift_from_the_mean_line_of_all_its_sites_eV": {"r²SCAN": -0.83, "HSE06": -0.87, "PBEsol": -0.81}, "agreement_between_methods": "The three methods agree on the sign. They span 0.03 eV, or 5% of their mean size.", "parts_in_r²SCAN_eV": {"initial_state": -0.38, "screening": -0.21}, "alignment_and_images_included_in_r²SCAN_eV": -0.29, "reference_sites_in_r²SCAN": [{"share": 0.5, "neighbours": "4 Hf at 2.14 to 2.25 Å", "Bader_charge_e": -1.35, "shift_from_the_mean_eV": 0.24}, {"is_this_atom's": true, "share": 0.5, "neighbours": "3 Hf at 2.04 to 2.14 Å", "Bader_charge_e": -1.29, "shift_from_the_mean_eV": -0.24}]}], "structure_in_r²SCAN": {"shape": "One Sn lies on a 7-fold site of Hf, with 7 O at 2.16 to 2.63 Å. One Sn lies on a 7-fold site of Hf, with 6 O at 1.98 to 2.14 Å. Those two atoms are 3.78 Å apart.", "largest_force_eV_per_Å": 0.04, "triplet_above_the_closed_shell_at_this_structure_and_k_point_eV": 2.07, "nearest_and_most_shifted_atoms": {"columns": "atom, x, y and z (Å from the defect's middle), Bader charge (e), and initial-state shift (eV; Hf 4f, O 1s and Sn 3d) from its own site in the perfect crystal, or for one of the defect's own atoms from its reference", "rows": ["Sn1 -1.337 1.311 0.272 +1.54 -2.14", "Sn2 1.337 -1.311 -0.272 +2.54 -0.47", "O3 0.529 0.264 0.618 -1.30 -0.38", "O4 -0.420 -2.292 -0.474 -1.30 -0.14", "O5 2.036 -2.581 1.230 -1.34 -0.01", "O6 0.585 -0.555 -2.098 -1.31 -0.22", "O7 2.435 -2.771 -1.369 -1.35 +0.02", "O8 2.919 -0.127 -1.099 -1.35 -0.21", "O9 -0.335 3.071 -0.469 -1.29 -0.67", "O10 -0.705 2.077 2.283 -1.30 -0.54", "O11 -2.344 -0.262 -1.345 -1.32 -0.80", "O12 -2.792 -0.318 1.563 -1.32 -0.64", "O13 -3.258 2.620 1.400 -1.34 -0.77", "O14 -2.788 2.572 -1.523 -1.33 -0.82", "O15 2.732 -0.028 1.674 -1.32 -0.99", "Hf16 0.989 0.936 2.509 +2.62 -0.58", "O17 -4.646 -0.443 -2.020 -1.29 -0.58"]}, "references": {"Sn_Hf(0)": "One Sn lies on a 7-fold site of Hf, with 7 O at 2.04 to 2.39 Å."}, "primitive_cell_Å": ["5.1136 0.0000 -0.0068", "0.0000 5.1816 0.0000", "-0.8647 0.0000 5.2237"], "supercell_matrix": [[-1, 2, -1], [1, 2, 1], [2, -1, -1]], "nearest_image_Å": 12.4}, "run_times": ["r²SCAN relaxation in VASP, with core levels and a triplet's single point, 2 runs (144 atoms): 1,025 to 1,173 s each on 16 vCPUs (AMD EPYC).", "r²SCAN relaxation of the perfect cell in VASP, with core levels and Bader charges (144 atoms): 341 s on 16 vCPUs (AMD EPYC).", "r²SCAN single point in VASP, and its Bader charges in critic2, 3 runs (144 atoms): 197 to 274 s each on 16 vCPUs (AMD EPYC).", "r²SCAN single points without a core hole and with each, in VASP, from a semilocal warm-up, 3 runs (144 atoms): 508 to 1,051 s each on 16 vCPUs (AMD EPYC).", "HSE06 single point without a core hole, in VASP, from a semilocal warm-up, 3 runs (144 atoms): 1,096 to 1,899 s each on 16 vCPUs (AMD EPYC, Intel Xeon).", "HSE06 single point with a core hole, in VASP, from a semilocal warm-up, 6 runs (144 atoms): 1,254 to 1,656 s each on 16 vCPUs (AMD EPYC, Intel Xeon).", "PBEsol single points without a core hole and with each, in VASP, from a semilocal warm-up, 3 runs (144 atoms): 199 to 549 s each on 16 vCPUs (AMD EPYC, Intel Xeon).", "PBEsol single point without a core hole, in VASP, from a semilocal warm-up (144 atoms): 222 s on 16 vCPUs (AMD EPYC)."]}